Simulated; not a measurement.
{"formula": "YCoZn4", "space_group": "F-43m", "property": "Bader charges", "method": {"name": "r²SCAN, with Bader's analysis of the density", "program": "our DFT code", "known_error": "In our tests on over 100 crystals, our DFT code's and VASP's mean charges of an element differed by 0.01 e in the median, and by about 0.3 e at most, in perchlorates, where our DFT code's match a calculation with all the electrons."}, "notes": ["A Bader charge is not an oxidation state: in a salt it's usually smaller, and in an alloy it also counts how the atoms share the space.", "Our own script averages the atoms' charges, and gives any maximum of the density on a bond between two like atoms of a non-metal or metalloid to those atoms.", "Electrons between the atoms, as in an electride, count as an atom's unless the density has a maximum there.", "The remaining notes are on the crystal's structure and ground state.", "r²SCAN puts the magnetic metals Cr, Fe and Co too low in energy beside many of their compounds, so one that has been made can seem unstable, most of all where that element is among its competing phases.", "r²SCAN can give a metal moments that are too large, or that the real one lacks, and can choose the wrong order."], "caution": "The crystal's structure or ground state is in some doubt; see the notes after the results.", "structure": {"cell": {"a": 7.193}, "sites": [["Y", "4a", 0, 0, 0], ["Co", "4c", 0.25, 0.25, 0.25], ["Zn", "16e", 0.6239, 0.6239, 0.6239]], "relaxed_in": "r²SCAN", "starting_structure": "a calculated one from the Alexandria database"}, "values": {"mean_charges_e": {"Y": 1.59, "Co": -0.29, "Zn": -0.32}, "mean_basin_volumes_Å3": {"Y": 14.7, "Co": 17.1, "Zn": 15.3}}, "ground_state": {"method": "r²SCAN", "program": "our DFT code", "energy_above_hull_meV_per_atom": 126, "magnetic_order": "antiferromagnetic"}, "notes_on_the_results": {"notes": ["The remaining notes are on the crystal's structure and ground state.", "In its magnetic order, a distortion strains the crystal by up to 0.5%, which is averaged out in the structure that is given."]}, "run_times": {"this_property": ["Our DFT code, r²SCAN single point with Bader charges (12 atoms, 500 k-points, spin-polarised): 35 s on 16 vCPUs (Intel Xeon)."]}}